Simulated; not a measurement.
{"formula": "Rb3Sb2Br9", "space_group": "P-3m1", "property": "the gap in a hybrid whose exact exchange follows the crystal's screening at every distance", "method": {"name": "a range-separated dielectric-dependent hybrid, starting from the crystal as relaxed in r²SCAN+rVV10", "program": "dft", "run_in": "DD-RSH-CAM with spin–orbit coupling", "in_general": "DD-RSH-CAM (Chen et al., 2018, Phys. Rev. Materials 2, 073803) has full exact exchange at short range, and at long range a share 1/ε∞, by r²SCAN. Elements beyond Ni bring spin–orbit coupling, except beside some lanthanides. Zero-point motion is omitted. On 37 semiconductors without O or Cu, at measured cells, its mean error was 0.16 eV, and plain HSE06's 0.22. Many oxides' gaps are 0.5 to 1 eV too wide. The DFT code gives the permittivity, the screening and the levels. Our own scripts fit the range, and find the band edges, taking levels between the k-mesh's points from a like hybrid of shorter range."}, "structure": {"cell": {"a": 7.736, "c": 9.597}, "sites": [["Rb", "1a", 0, 0, 0], ["Rb", "2d", "1/3", "2/3", 0.3329], ["Sb", "2d", "1/3", "2/3", 0.8072], ["Br", "3e", 0.5, 0, 0], ["Br", "6i", 0.1658, 0.8342, 0.6582]], "relaxed_in": "r²SCAN+rVV10", "starting_structure": "a calculated one from the Materials Project"}, "values": {"band_gap_by_DD-RSH-CAM_in_eV": 2.94, "excess_of_the_least_direct_gap_over_the_band_gap_by_DD-RSH-CAM_in_eV": 0.03, "electronic_permittivity_by_r²SCAN": 4.26, "inverse_range_of_the_screening_in_Å⁻¹": 1.11}, "notes_on_the_results": {"notes": ["The DFT code calculated the crystal as relaxed in r²SCAN+rVV10, with no atom moved, and made its orbitals self-consistent in the dielectric-dependent hybrid DD-RSH-CAM. Here its share of exact exchange falls from 100% at short range to 23.5% at long range, and the rest is PBE's. The share is half way down when two electrons are 0.43 Å apart.", "The share at long range is the inverse of the electronic permittivity, which by perturbation theory in r²SCAN is 4.26, the mean of the principal values 4.22, 4.28 and 4.28.", "The inverse range, μ = 1.11 Å⁻¹, is fitted to the screening, as calculated at 2076 wavevectors in the random-phase approximation on r²SCAN's bands.", "Band gap in DD-RSH-CAM, with spin–orbit coupling: 2.94 eV, indirect, from Γ to A. The least direct gap is 2.97 eV, at Γ. Without the coupling the band gap is 3.07 eV, and direct. The change that the coupling makes was found on a coarser k-mesh."]}, "run_times": {"this_calculation": ["r²SCAN DFPT permittivity and Born charges with their ground state (14 atoms, 36 k-points, further k-points of its own for the field's response): 12 s on 16 vCPUs (AMD EPYC).", "RPA@r²SCAN dielectric matrix at one q-point with its ground state (14 atoms, 1 k-point, 2,075 empty bands, 150 eV screening cutoff): 72 s on 16 vCPUs (AMD EPYC).", "DD-RSH-CAM single point, 2 runs (14 atoms): 20 s (9 k-points) and 71 s (18 k-points) on 16 vCPUs (AMD EPYC).", "DD-RSH-CAM's screened stand-in single point with band energies, 2 runs (14 atoms): 50 s (9 k-points, bands at 3 k-points) and 69 s (18 k-points, bands at 2 k-points) on 16 vCPUs (Intel Xeon).", "r²SCAN+SOC single point with band energies (14 atoms, 18 k-points, with a search for the band edges over many further k-points): 7 s on 16 vCPUs (AMD EPYC).", "DD-RSH-CAM+SOC single point (14 atoms, 9 k-points): 2.2 min on 16 vCPUs (AMD EPYC).", "DD-RSH-CAM's screened stand-in+SOC single point with band energies (14 atoms, 9 k-points, bands at 2 k-points): 4.8 min on 16 vCPUs (Intel Xeon).", "Together these used 3.2 vCPU-hours."]}}